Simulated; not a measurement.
{"formula": "La3Pt8Ge", "space_group": "R3m", "property": "Bader charges", "method": {"name": "r²SCAN, with Bader's analysis of the density", "program": "our DFT code", "known_error": "In our tests on over 100 crystals, our DFT code's and VASP's mean charges of an element differed by 0.01 e in the median, and by about 0.3 e at most, in perchlorates, where our DFT code's match a calculation with all the electrons."}, "notes": ["Sites are numbered by element in the order of the structure's list, and are given only where an element's atoms differ by 0.05 e or more.", "A Bader charge is not an oxidation state: in a salt it's usually smaller, and in an alloy it also counts how the atoms share the space.", "Our own script averages the atoms' charges, and gives any maximum of the density on a bond between two like atoms of a non-metal or metalloid to those atoms.", "Electrons between the atoms, as in an electride, count as an atom's unless the density has a maximum there.", "The values leave out spin–orbit coupling."], "values": {"mean_charges_e": {"La": 1.64, "Pt": -0.64, "Ge": 0.21}, "charges_of_unlike_sites_e": {"Pt1": -0.51, "Pt2": -0.64, "Pt3": -0.71, "Pt4": -0.62}, "mean_basin_volumes_Å3": {"La": 19.7, "Pt": 20.2, "Ge": 18.7}}, "structure": {"cell": {"a": 5.535, "c": 27.043}, "sites": [["La", "3a", 0, 0, 0], ["La", "3a", 0, 0, 0.1334], ["La", "3a", 0, 0, 0.5295], ["Pt", "3a", 0, 0, 0.3214], ["Pt", "3a", 0, 0, 0.824], ["Pt", "9b", 0.1615, 0.8385, 0.409], ["Pt", "9b", 0.169, 0.831, 0.9053], ["Ge", "3a", 0, 0, 0.6732]], "relaxed_in": "r²SCAN", "starting_structure": "a calculated one from the Alexandria database"}, "ground_state": {"method": "r²SCAN", "program": "our DFT code", "energy_above_hull_meV_per_atom": 71, "magnetic_order": "none"}, "run_times": {"this_property": ["Our DFT code, r²SCAN single point with Bader charges (12 atoms, 392 k-points): 1.7 min on 4 vCPUs (Intel Xeon)."]}}